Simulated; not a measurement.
{"formula": "Zr2Ag2Zn15", "space_group": "R-3m", "property": "electric field gradients and quadrupole couplings", "method": {"name": "r²SCAN", "program": "dft", "known_error": "In our tests on 74 crystals, 83 quadrupole couplings of various elements lay typically 10% from the measured ones, and within 25% four times in five, though small ones can be far off."}, "notes": ["The gradients are for atoms at rest. Vzz is the tensor's principal value of largest size. A coupling is the size of eQVzz/h, for the isotope's tabulated quadrupole moment Q (Stone, IAEA, INDC(NDS)-0833, 2021). A site's number counts its element's sites in the structure's order."], "caution": "Some of these results are doubtful; see the notes after them.", "structure": {"cell": {"a": 8.785, "c": 12.821}, "sites": [["Zr", "6c", 0, 0, 0.3447], ["Ag", "6c", 0, 0, 0.1079], ["Zn", "9d", 0.5, 0, 0.5], ["Zn", "18f", 0.3026, 0, 0], ["Zn", "18h", 0.1602, 0.8398, 0.4854]], "relaxed_in": "r²SCAN", "starting_structure": "a calculated one from the Alexandria database"}, "values": {"sites": {"Zr": {"Vzz_1e21_V_per_m2": -0.45, "asymmetry": 0.0, "isotope": "91Zr", "quadrupole_coupling_size_MHz": 1.92, "highest_NQR_line_MHz": 0.575}, "Ag": {"Vzz_1e21_V_per_m2": -0.35, "asymmetry": 0.0}, "Zn1": {"Vzz_1e21_V_per_m2": -0.96, "asymmetry": 0.42, "Vzz_axis": "at 54° to its shortest bond (to Zn)", "isotope": "67Zn", "quadrupole_coupling_size_MHz": 2.83, "highest_NQR_line_MHz": 0.822}, "Zn2": {"Vzz_1e21_V_per_m2": -2.49, "asymmetry": 0.89, "Vzz_axis": "at 48° to its shortest bond (to Zn)", "isotope": "67Zn", "quadrupole_coupling_size_MHz": 7.36, "highest_NQR_line_MHz": 1.98}, "Zn3": {"Vzz_1e21_V_per_m2": 1.75, "asymmetry": 0.14, "Vzz_axis": "along c", "isotope": "67Zn", "quadrupole_coupling_size_MHz": 5.16, "highest_NQR_line_MHz": 1.54}}}, "ground_state": {"method": "r²SCAN", "program": "dft", "energy_above_hull_meV_per_atom": 8, "magnetic_order": "none"}, "notes_on_the_results": {"notes": ["At Zn1, a coarser mesh of k-points changes the gradient by 8%.", "At Zr and Ag, a coarser mesh of k-points may change the gradient by up to a quarter, or by 0.04 × 10²¹ V/m² where it is small.", "Where the asymmetry is near 1, Vzz's sign and axis say little."]}, "run_times": {"this_property": ["r²SCAN single point with electric field gradients, 2 runs (19 atoms): 12 s (400 k-points) and 23 s (704 k-points) on 16 vCPUs (AMD EPYC)."]}}